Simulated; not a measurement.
{"formula": "Ca2IrO4", "space_group": "Pbca", "property": "magnetic ground state among collinear orders", "method": {"name": "r²SCAN", "program": "The DFT code, and the DFT code for spin–orbit coupling, in r²SCAN's locally collinear form", "known_error": "On insulators without a U in our tests, it told rightly whether a magnet has a net moment or is an antiferromagnet in 124 of 135, missed measured ordered moments by 0.4 μB on average, and gave an order to 9 of 22 that really have none. Its competing phases and elements may have used one too. Put on one zero, their energies agreed within 0.13 meV per atom in nine of ten, but about one magnetic run in fifty ended in another state."}, "notes": ["The moments are spins alone, and a site's is that within a sphere whose radius is about 0.4 of its atom's shortest bond. That holds only a third to three quarters of a 4d or 5d ion's spin.", "A label such as O2 counts that element's sites, in the structure's order.", "The values with spin–orbit coupling rest on a further run, with no atom moved and the spins started along c. All the others leave it out.", "With spin–orbit coupling a gap in r²SCAN is usually too narrow, so it needn't be nearer the real one than the gap without.", "The magnetic orders were compared without spin–orbit coupling, which is strong on Ir, and can change which is lowest."], "caution": "Some of these results are doubtful; see the notes after them.", "structure": {"cell": {"a": 5.211, "b": 5.573, "c": 12.148}, "sites": [["Ca", "8c", 0.0046, 0.0602, 0.3475], ["Ir", "4a", 0, 0, 0], ["O", "8c", 0.0561, 0.0211, 0.8338], ["O", "8c", 0.1811, 0.1923, 0.5272]], "relaxed_in": "r²SCAN", "starting_structure": "a calculated one from the Alexandria database"}, "values": {"magnetic_order": "antiferromagnetic", "kind_of_order_is_decided_in_this_method": true, "net_moment_μB_per_formula_unit": 0.0, "site_moments_μB": {"Ir": [0.36, -0.36], "O2": [0.12, -0.12, 0.05, -0.05]}, "with_spin_orbit": {"sizes_of_spin_moments_μB": {"Ir": 0.14}}, "without_it_on_the_same_k_points": {"sizes_of_spin_moments_μB": {"Ir": 0.37}}, "list_of_orders": [{"order": "parallel spins (0.5 μB on Ir)", "energy_meV_per_magnetic_atom": 0}, {"order": "spins opposed in none of the Ir–Ir pairs at 3.82 Å, all at 6.60 Å and all at 6.68 Å", "energy_meV_per_magnetic_atom": 0.2}, {"order": "spins opposed in none of the Ir–Ir pairs at 3.82 Å, half at 6.60 Å and half at 6.68 Å (0.5 μB on Ir)", "energy_meV_per_magnetic_atom": 0.3}, {"order": "the ground state's order (spins opposed in half of the Ir–Ir pairs at 3.82 Å, half at 6.60 Å and all at 6.68 Å)", "energy_meV_per_magnetic_atom": 1.4}]}, "ground_state": {"method": "r²SCAN", "program": "The DFT code, and the DFT code for spin–orbit coupling, in r²SCAN's locally collinear form", "energy_above_hull_meV_per_atom": 51}, "notes_on_the_results": {"notes": ["By their coarse meshes of k-points, the list's energies can be several meV off.", "Another structure of this formula, one from OQMD in space group Cmmm, lies 14 meV per atom below the crystal.", "Another structure of this formula, one from the Materials Project in space group P-62m, lies 7 meV per atom below the crystal.", "Spins are opposed in half of the Ir–Ir pairs at 3.81 Å and in all at 5.21 Å. The spins form (102) layers 2.0 Å apart, two up and two down. The pairs that O bridges at over 140° are Ir–O–Ir at 3.81 Å (146°), half opposed.", "This is the lowest state found from 15 collinear starts. The list's distances and energies, per Ir, are from rougher runs with fewer k-points, on the structure relaxed from parallel spins. With the two compared states relaxed and with the full k-points, this state lies 3.0 meV per Ir below parallel spins. The list leaves out further states, from +2.2 up.", "Without a U, the gap in r²SCAN of a compound with moments on an open d shell can be several times too narrow.", "The two runs' gaps are none with the coupling and 0.30 eV without it, where one under 0.05 eV counts as none. The run with the coupling was started afresh, and also from larger moments. They ended up to 0.1 meV per atom apart, and the lowest is given, though there may be lower states. With the coupling, single spins ended up to 58° from their starting order and axis, so its changes include that.", "With spin–orbit coupling, Ir's spin density can point many ways within each atom, and r²SCAN has no unique form for that. The run with it takes the locally collinear form, which follows the spin's direction at each point. The gap and Ir's spin can depend strongly on that choice, and on the code. The projected form, which is the DFT code's default and takes only the spin along one axis, tends to give narrower gaps, and the multicollinear form wider ones. None is known to be the most accurate.", "The integral of the spin density's size, whatever its direction, is 0.31 μB per formula unit with the coupling and 0.82 without it."]}}